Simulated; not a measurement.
{"material": "ScNi₂Ga on AlN(000-1)", "family": "contacts to nitride semiconductors", "design": {"semiconductor": "AlN", "face": "(000-1)", "contact": "ScNi2Ga"}, "name": "ScNi₂Ga on AlN(000-1)", "semiconductor": "AlN", "semiconductor_face": "(000-1)", "contact": "ScNi2Ga", "contact_structure": "relaxed from COD 1523490", "contact_space_group": "Fm-3m", "spin": "none, so any magnetic order is left out", "terminating_element": null, "segregated_element": null, "method": "Periodic cells of alternating semiconductor and contact, each with two interfaces and its own orientation of the contact, which takes the strain. The learned potential PET-MAD chose each cell's endings and arrangement. Our DFT code then relaxed all but the semiconductor's middle in r²SCAN (PAW, 480 eV). A barrier joins r²SCAN's Fermi level to the bulk's HSE06 band edges through the electrostatic potential in that middle, with spin–orbit coupling in the valence edge. It is the named face's, and the interface energy is the mean of that face's and the opposite one's. The interface energy is against the bulk semiconductor and the strained contact, whose strain energy is the learned potential's, at the chemical potentials given, and against the pure element for any added atoms. A relaxation has settled once its forces are under 0.12 eV/Å and the next step promises under 0.03 eV, or once they are under 0.35 eV/Å and two steps have gained under 0.03 eV.", "check_against_measurements": {"summary": "This method failed its comparison with measurements on such contacts. Against published electron barriers of 13 contacts on GaN and AlN, it was 1.16 eV off (root mean square), though studies of n-type and p-type layers differ by more than that among themselves. Within one study, the difference between two contacts was 1.00 eV off, which is worse than the 0.42 eV of predicting none. AlGaN₂, BN, most compounds and interface energies are unchecked. That comparison came before the search was made to favour stoichiometric faces, and a rerun of most of its cases was still worse than predicting none. The calculated gaps of GaN and AlN are 3.15 and 5.61 eV, against a measured 3.43 (Liu et al., MRS Proceedings) and 6.02 (Physical Review B 82, 075208, 2010). So these values are this method's, and aren't known to be a real contact's.", "properties": {}}, "notes": ["with one cell, the barrier is that of the arrangement found, and another search could give a different one", "on this polar face the barrier is rough, as the potential's slope in the semiconductor's middle is followed in a straight line to the face", "every interface is clean and at 0 K; the search lets the outer 3 to 4 Å of each crystal mix, which for a reactive metal can take up most or all of the contact, as that may be only 11 Å thick", "the search is short and can miss the lowest arrangement, and the barriers have no image lowering or band bending", "the k-mesh is shifted to leave out the zone's centre, so states at a band's very edge aren't sampled; a negative barrier means that the Fermi level lies in the band, and its size is rough", "VASP supplied the band edges' small steps from the k-mesh to the true extrema, and the spin–orbit shift", "the search could add or remove outer atoms, so the element that meets the contact needn't be the one that usually ends this face"], "electron_barrier_eV": 1.8, "hole_barrier_eV": 3.81, "hse06_band_gap_eV": 5.61, "interface_energy_J_per_m2": 0.79, "values_are": "means over the cells", "cells_without_a_result": 0, "barrier_standard_error_eV": 0.27, "barrier_standard_error_is": "from the 0.27 eV by which such a contact's cells usually scatter", "chemical_potentials_against_the_elements_eV": {"Al": -1.63, "N": -1.63, "Sc": -0.76, "Ni": -0.38, "Ga": -0.76}, "cells": [{"contact_face": "(111)", "contact_strains_percent": [-2.9, -2.9], "area_angstrom2": 58.5, "formula": "Al60Ga16N63Ni32Sc21", "electron_barrier_eV": 1.8, "hole_barrier_eV": 3.81, "interface_energy_J_per_m2": 0.79, "rough_electron_barrier_at_the_opposite_face_eV": 2.17, "k_mesh": [4, 4, 1], "largest_force_eV_per_angstrom": 0.09, "relaxation_settled": true, "thickest_mixed_layer_angstrom": 0.0, "contact_atoms": 69, "contact_atoms_over_3.6_angstrom_from_the_semiconductors": 49, "structure_from_the_learned_potential": {"lattice_angstrom": [[6.212, 5.38, 0.0], [-7.765, 2.69, 0.0], [-2.453, 2.067, 38.741]], "species": ["Ni", "Ga", "Ga", "Ga", "Ga", "Ni", "Ni", "Ni", "Ni", "Ni", "Ni", "Ni", "Sc", "Sc", "Sc", "Sc", "Al", "Al", "Al", "Al", "N", "N", "N", "N", "N", "N", "N", "Al", "Al", "Al", "Al", "Al", "Al", "Al", "N", "N", "N", "N", "N", "N", "N", "Al", "Al", "Al", "Al", "Al", "Al", "Al", "N", "N", "N", "N", "N", "N", "N", "Al", "Al", "Al", "Al", "Al", "Al", "Al", "N", "N", "N", "N", "N", "N", "N", "Al", "Al", "Al", "Al", "Al", "Al", "Al", "N", "N", "N", "N", "N", "N", "N", "Al", "Al", "Al", "Al", "Al", "Al", "Al", "N", "N", "N", "N", "N", "N", "N", "Al", "Al", "Al", "Al", "Al", "Al", "Al", "N", "N", "N", "N", "N", "N", "N", "Al", "Al", "Al", "Al", "Al", "Al", "Al", "N", "N", "N", "N", "N", "N", "N", "Al", "Al", "Al", "Al", "Al", "Al", "Al", "N", "N", "N", "N", "N", "N", "N", "Sc", "Sc", "Sc", "Sc", "Sc", "Ni", "Ni", "Ni", "Ni", "Ni", "Ni", "Ga", "Ga", "Ga", "Ga", "Ni", "Ni", "Sc", "Sc", "Sc", "Sc", "Ni", "Ni", "Ni", "Ni", "Ga", "Ga", "Ga", "Ga", "Ni", "Ni", "Ni", "Ni", "Sc", "Sc", "Sc", "Sc", "Ni", "Ni", "Ni", "Ni", "Ga", "Ga", "Ga", "Ga", "Ni", "Ni", "Ni", "Ni", "Sc", "Sc", "Sc", "Sc"], "cartesian_positions_angstrom": [[-3.506, 1.126, -14.555], [1.165, 1.996, -13.41], [4.216, 4.699, -13.561], [0.412, 6.04, -13.577], [-2.803, 3.311, -13.333], [-0.442, 3.811, -12.904], [-7.413, 2.447, -13.317], [-4.291, 5.147, -12.758], [-1.98, 5.643, -12.602], [-1.173, 1.578, -12.67], [1.915, 4.267, -12.785], [-5.116, 2.843, -12.587], [-3.484, 0.997, -11.878], [1.601, 2.703, -10.598], [-0.015, 5.37, -10.629], [-0.057, 0.004, -10.675], [-3.15, 5.342, -10.339], [-1.537, 2.728, -10.317], [3.14, 5.306, -9.356], [-4.676, 2.784, -10.163], [-1.641, 6.255, -9.73], [-3.08, 3.587, -9.663], [-1.619, 0.963, -9.652], [1.656, 6.322, -9.702], [-0.032, 3.569, -9.661], [-6.235, 3.556, -9.638], [3.167, 3.521, -9.535], [-1.575, 6.273, -7.833], [-1.448, 0.969, -7.71], [1.463, 6.346, -7.731], [0.01, 3.608, -7.79], [-6.243, 3.595, -7.771], [-3.073, 3.584, -7.755], [3.107, 3.433, -7.645], [-4.66, 2.727, -7.179], [-1.531, 2.717, -7.146], [3.104, 5.375, -7.337], [6.22, 5.356, -7.166], [-0.02, 5.396, -7.19], [-3.068, 5.35, -7.134], [1.512, 2.672, -7.13], [-4.659, 2.705, -5.262], [-3.083, 5.372, -5.243], [-1.549, 2.702, -5.249], [-0.009, 5.379, -5.272], [0.008, -0.015, -5.26], [1.532, 2.683, -5.241], [3.106, 5.381, -5.29], [-6.215, 3.581, -4.677], [3.107, 3.593, -4.72], [-3.107, 3.582, -4.676], [-1.545, 6.275, -4.673], [-1.559, 0.89, -4.716], [-0.004, 3.595, -4.674], [1.56, 6.274, -4.724], [-6.212, 3.586, -2.781], [3.106, 3.586, -2.781], [-3.106, 3.586, -2.781], [-1.553, 6.276, -2.781], [-1.553, 0.897, -2.781], [0.0, 3.586, -2.781], [1.553, 6.276, -2.781], [-4.659, 2.69, -2.193], [-3.106, 5.38, -2.193], [-1.553, 2.69, -2.193], [0.0, 5.38, -2.193], [0.0, 0.0, -2.193], [1.553, 2.69, -2.193], [3.106, 5.38, -2.193], [-4.659, 2.69, -0.294], [-3.106, 5.38, -0.294], [-1.553, 2.69, -0.294], [0.0, 5.38, -0.294], [0.0, 0.0, -0.294], [1.553, 2.69, -0.294], [3.106, 5.38, -0.294], [-6.212, 3.586, 0.294], [3.106, 3.586, 0.294], [-3.106, 3.586, 0.294], [-1.553, 6.276, 0.294], [-1.553, 0.897, 0.294], [0.0, 3.586, 0.294], [1.553, 6.276, 0.294], [-6.212, 3.586, 2.193], [3.106, 3.586, 2.193], [-3.106, 3.586, 2.193], [-1.553, 6.276, 2.193], [-1.553, 0.897, 2.193], [0.0, 3.586, 2.193], [1.553, 6.276, 2.193], [-4.659, 2.69, 2.781], [-3.106, 5.38, 2.781], [-1.553, 2.69, 2.781], [0.0, 5.38, 2.781], [0.0, 0.0, 2.781], [1.553, 2.69, 2.781], [3.106, 5.38, 2.781], [-4.658, 2.694, 4.668], [-3.104, 5.383, 4.667], [-1.553, 2.685, 4.665], [0.002, 5.377, 4.668], [0.002, 0.003, 4.665], [1.551, 2.687, 4.665], [3.108, 5.379, 4.669], [-6.214, 3.588, 5.296], [3.1, 3.582, 5.285], [-3.101, 3.589, 5.284], [-1.549, 6.281, 5.283], [-1.549, 0.894, 5.295], [-0.004, 3.578, 5.287], [1.554, 6.279, 5.278], [1.554, 6.28, 7.147], [-1.539, 6.287, 7.154], [3.095, 3.585, 7.158], [-3.094, 3.599, 7.157], [-0.017, 3.563, 7.161], [-6.217, 3.592, 7.175], [-1.55, 0.888, 7.175], [0.007, 5.356, 7.755], [3.098, 5.374, 7.769], [-4.649, 2.707, 7.77], [-3.095, 5.404, 7.772], [1.542, 2.691, 7.821], [-1.573, 2.674, 7.822], [-7.755, 2.688, 7.833], [0.058, 5.306, 9.605], [-3.066, 5.486, 9.623], [-4.593, 2.715, 9.619], [3.069, 5.388, 9.63], [1.504, 2.725, 9.696], [-1.614, 2.608, 9.714], [-1.573, 8.07, 9.723], [1.534, 6.31, 10.267], [3.102, 3.595, 10.355], [-3.108, 3.708, 10.363], [-1.432, 6.24, 10.369], [-0.086, 3.531, 10.388], [-6.171, 3.588, 10.423], [-1.593, 0.82, 10.375], [-4.587, 4.583, 11.872], [0.181, 7.037, 11.834], [-1.567, 4.504, 11.907], [0.148, 2.06, 12.452], [3.658, 5.057, 12.316], [-2.918, 5.93, 13.572], [1.005, 4.469, 13.53], [-2.027, 1.828, 13.695], [-5.973, 3.229, 13.766], [-3.576, 3.636, 14.006], [-0.574, 6.258, 14.067], [1.835, 6.737, 14.199], [5.706, 5.447, 14.5], [2.49, 2.776, 14.472], [-1.216, 3.969, 14.575], [0.281, 2.236, 15.486], [3.356, 4.996, 15.008], [-5.839, 3.048, 16.249], [-2.244, 1.883, 16.198], [-2.828, 5.76, 16.086], [0.988, 4.721, 16.118], [-1.254, 4.029, 17.189], [2.518, 2.764, 17.146], [1.801, 6.759, 17.512], [5.662, 5.443, 17.172], [-3.676, 3.638, 18.133], [0.272, 2.232, 18.04], [-0.545, 6.347, 18.119], [3.359, 4.951, 17.902], [-5.972, 3.167, 19.013], [-2.075, 1.829, 18.775], [-2.865, 5.862, 18.572], [1.014, 4.506, 18.727], [5.572, 5.369, 19.842], [1.859, 6.679, 19.946], [2.622, 2.821, 19.833], [-1.32, 4.085, 19.764], [-3.654, 3.611, 20.88], [0.248, 2.253, 20.761], [-0.533, 6.32, 20.861], [3.349, 4.965, 21.28], [-5.98, 3.168, 21.633], [-2.069, 1.828, 21.637], [-2.865, 5.855, 21.618], [1.013, 4.494, 21.623], [5.715, 5.427, 22.493], [1.785, 6.79, 22.544], [2.557, 2.667, 22.457], [-1.311, 4.066, 22.239], [3.333, 4.882, 23.701], [-0.59, 6.179, 23.483], [0.167, 2.393, 23.505], [-3.495, 3.672, 23.541]]}, "structure_relaxed_in_r2scan": {"lattice_angstrom": [[6.212, 5.38, 0.0], [-7.765, 2.69, 0.0], [-2.445, 2.062, 38.795]], "species": ["Ni", "Ga", "Ga", "Ga", "Ga", "Ni", "Ni", "Ni", "Ni", "Ni", "Ni", "Ni", "Sc", "Sc", "Sc", "Sc", "Al", "Al", "Al", "Al", "N", "N", "N", "N", "N", "N", "N", "Al", "Al", "Al", "Al", "Al", "Al", "Al", "N", "N", "N", "N", "N", "N", "N", "Al", "Al", "Al", "Al", "Al", "Al", "Al", "N", "N", "N", "N", "N", "N", "N", "Al", "Al", "Al", "Al", "Al", "Al", "Al", "N", "N", "N", "N", "N", "N", "N", "Al", "Al", "Al", "Al", "Al", "Al", "Al", "N", "N", "N", "N", "N", "N", "N", "Al", "Al", "Al", "Al", "Al", "Al", "Al", "N", "N", "N", "N", "N", "N", "N", "Al", "Al", "Al", "Al", "Al", "Al", "Al", "N", "N", "N", "N", "N", "N", "N", "Al", "Al", "Al", "Al", "Al", "Al", "Al", "N", "N", "N", "N", "N", "N", "N", "Al", "Al", "Al", "Al", "Al", "Al", "Al", "N", "N", "N", "N", "N", "N", "N", "Sc", "Sc", "Sc", "Sc", "Sc", "Ni", "Ni", "Ni", "Ni", "Ni", "Ni", "Ga", "Ga", "Ga", "Ga", "Ni", "Ni", "Sc", "Sc", "Sc", "Sc", "Ni", "Ni", "Ni", "Ni", "Ga", "Ga", "Ga", "Ga", "Ni", "Ni", "Ni", "Ni", "Sc", "Sc", "Sc", "Sc", "Ni", "Ni", "Ni", "Ni", "Ga", "Ga", "Ga", "Ga", "Ni", "Ni", "Ni", "Ni", "Sc", "Sc", "Sc", "Sc"], "cartesian_positions_angstrom": [[-3.5, 1.133, -14.568], [1.157, 1.994, -13.418], [4.196, 4.706, -13.585], [0.416, 6.052, -13.61], [-2.812, 3.307, -13.4], [-0.463, 3.833, -12.932], [-7.429, 2.431, -13.335], [-4.283, 5.147, -12.726], [-1.993, 5.646, -12.592], [-1.178, 1.591, -12.667], [1.902, 4.27, -12.783], [-5.115, 2.845, -12.62], [-3.485, 1.002, -11.92], [1.612, 2.708, -10.612], [-0.025, 5.372, -10.654], [-0.058, 0.01, -10.69], [-3.148, 5.343, -10.37], [-1.535, 2.724, -10.365], [3.142, 5.3, -9.402], [-4.68, 2.803, -10.248], [-1.641, 6.26, -9.715], [-3.08, 3.587, -9.674], [-1.616, 0.963, -9.639], [1.658, 6.326, -9.712], [-0.033, 3.571, -9.666], [-6.23, 3.556, -9.637], [3.17, 3.516, -9.522], [-1.579, 6.275, -7.843], [-1.45, 0.969, -7.741], [1.463, 6.351, -7.776], [0.009, 3.609, -7.811], [-6.238, 3.593, -7.79], [-3.076, 3.581, -7.79], [3.107, 3.437, -7.666], [-4.659, 2.723, -7.169], [-1.532, 2.717, -7.144], [3.101, 5.376, -7.32], [6.218, 5.36, -7.157], [-0.016, 5.401, -7.186], [-3.071, 5.347, -7.126], [1.513, 2.673, -7.125], [-4.658, 2.702, -5.275], [-3.086, 5.371, -5.254], [-1.552, 2.7, -5.264], [-0.006, 5.381, -5.287], [0.005, -0.011, -5.272], [1.534, 2.684, -5.252], [3.104, 5.384, -5.318], [-6.214, 3.582, -4.665], [3.107, 3.596, -4.7], [-3.107, 3.583, -4.662], [-1.545, 6.275, -4.664], [-1.561, 0.891, -4.697], [-0.005, 3.595, -4.665], [1.56, 6.274, -4.703], [-6.212, 3.586, -2.781], [3.106, 3.586, -2.781], [-3.106, 3.586, -2.781], [-1.553, 6.276, -2.781], [-1.553, 0.897, -2.781], [0.0, 3.586, -2.781], [1.553, 6.276, -2.781], [-4.659, 2.69, -2.193], [-3.106, 5.38, -2.193], [-1.553, 2.69, -2.193], [0.0, 5.38, -2.193], [0.0, 0.0, -2.193], [1.553, 2.69, -2.193], [3.106, 5.38, -2.193], [-4.659, 2.69, -0.294], [-3.106, 5.38, -0.294], [-1.553, 2.69, -0.294], [0.0, 5.38, -0.294], [0.0, 0.0, -0.294], [1.553, 2.69, -0.294], [3.106, 5.38, -0.294], [-6.212, 3.586, 0.294], [3.106, 3.586, 0.294], [-3.106, 3.586, 0.294], [-1.553, 6.276, 0.294], [-1.553, 0.897, 0.294], [0.0, 3.586, 0.294], [1.553, 6.276, 0.294], [-6.212, 3.586, 2.193], [3.106, 3.586, 2.193], [-3.106, 3.586, 2.193], [-1.553, 6.276, 2.193], [-1.553, 0.897, 2.193], [0.0, 3.586, 2.193], [1.553, 6.276, 2.193], [-4.659, 2.69, 2.781], [-3.106, 5.38, 2.781], [-1.553, 2.69, 2.781], [0.0, 5.38, 2.781], [0.0, 0.0, 2.781], [1.553, 2.69, 2.781], [3.106, 5.38, 2.781], [-4.66, 2.694, 4.681], [-3.104, 5.382, 4.68], [-1.555, 2.685, 4.68], [-0.0, 5.377, 4.682], [0.002, 0.002, 4.679], [1.551, 2.686, 4.678], [3.108, 5.379, 4.684], [-6.214, 3.588, 5.278], [3.102, 3.582, 5.268], [-3.104, 3.59, 5.268], [-1.55, 6.281, 5.268], [-1.549, 0.893, 5.277], [-0.002, 3.578, 5.267], [1.553, 6.28, 5.26], [1.554, 6.28, 7.156], [-1.538, 6.286, 7.166], [3.096, 3.582, 7.165], [-3.095, 3.602, 7.167], [-0.017, 3.563, 7.165], [-6.216, 3.59, 7.18], [-1.548, 0.887, 7.184], [0.008, 5.356, 7.724], [3.096, 5.374, 7.729], [-4.65, 2.706, 7.741], [-3.095, 5.406, 7.747], [1.541, 2.69, 7.781], [-1.573, 2.677, 7.777], [-7.752, 2.687, 7.796], [0.054, 5.304, 9.602], [-3.07, 5.479, 9.634], [-4.606, 2.712, 9.619], [3.078, 5.388, 9.614], [1.512, 2.719, 9.683], [-1.618, 2.616, 9.7], [-1.566, 8.065, 9.72], [1.54, 6.306, 10.213], [3.097, 3.6, 10.293], [-3.113, 3.696, 10.304], [-1.434, 6.236, 10.31], [-0.083, 3.525, 10.317], [-6.176, 3.592, 10.367], [-1.587, 0.83, 10.299], [-4.58, 4.566, 11.902], [0.194, 6.991, 11.881], [-1.564, 4.496, 11.947], [0.149, 2.065, 12.404], [3.524, 5.05, 12.332], [-2.931, 5.963, 13.515], [0.994, 4.49, 13.473], [-2.029, 1.852, 13.659], [-5.997, 3.266, 13.734], [-3.571, 3.67, 14.026], [-0.576, 6.266, 14.107], [1.829, 6.773, 14.231], [5.696, 5.456, 14.471], [2.476, 2.787, 14.476], [-1.2, 3.961, 14.59], [0.276, 2.225, 15.47], [3.36, 5.007, 14.972], [-5.837, 3.039, 16.255], [-2.27, 1.888, 16.192], [-2.829, 5.749, 16.04], [0.999, 4.748, 16.108], [-1.248, 4.028, 17.188], [2.516, 2.768, 17.173], [1.792, 6.764, 17.55], [5.649, 5.443, 17.185], [-3.675, 3.641, 18.146], [0.263, 2.227, 18.039], [-0.551, 6.352, 18.119], [3.354, 4.957, 17.891], [-5.968, 3.165, 19.024], [-2.085, 1.841, 18.768], [-2.868, 5.864, 18.516], [1.007, 4.511, 18.704], [5.546, 5.358, 19.847], [1.863, 6.663, 19.99], [2.633, 2.845, 19.843], [-1.326, 4.1, 19.755], [-3.65, 3.606, 20.912], [0.242, 2.254, 20.787], [-0.535, 6.325, 20.899], [3.344, 4.961, 21.335], [-5.972, 3.168, 21.659], [-2.075, 1.827, 21.643], [-2.867, 5.854, 21.611], [1.013, 4.498, 21.647], [5.71, 5.428, 22.485], [1.777, 6.793, 22.59], [2.556, 2.66, 22.463], [-1.308, 4.069, 22.224], [3.348, 4.879, 23.743], [-0.617, 6.163, 23.516], [0.145, 2.401, 23.518], [-3.464, 3.666, 23.565]]}}], "notes_on_the_results": {"known_limit": "This design's search didn't favour stoichiometric faces.", "notes": ["the chemical potentials given are in the middle of the range that the two crystals allow; the search could add or remove atoms at those, as if from a reservoir, and the interface energy includes what that gained; had the two crystals been their only source, with pure elements left over, the same cells would give about 2.5 J/m², or less if those elements reacted in turn"]}, "run_times": ["structure search with the learned potential PET-MAD (192 atoms): 1,034 s on 16 vCPUs (AMD EPYC).", "r²SCAN relaxation in our DFT code (192 atoms): 210 s on 16 vCPUs (AMD EPYC).", "r²SCAN single point in our DFT code (192 atoms): 2,332 s on 16 vCPUs (AMD EPYC)."]}